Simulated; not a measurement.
{"property": "binding of a point defect to a dislocation", "host": "GaSb", "host_structure": "zinc-blende", "dislocation": "90° Shockley partial", "burgers_vector": "1/6⟨112⟩, 2.50 Å long", "line": "⟨110⟩", "glide_plane": "{111}", "core": "Sb core", "form": "glide set, with the double-period reconstruction", "defect": "Se in place of Sb", "series": ["Substitutes for Sb, and its vacancy, at the 90° Shockley partial (Sb core; double period) in GaSb, by defect", "Se in place of Sb at the dislocations of GaSb, by dislocation"], "definition": "The defect's energy in the perfect crystal less that at its best place found at the core, each over the same cell without it, so that a positive value means attraction. The defect is defined by the atoms added and removed, and may take any shape. The main value has the Fermi level at the middle of each method's own gap, and on each side the charge that HSE06 makes stable there, among those found. The cores' own bands keep their filling.", "cell": "A periodic cell of 576 atoms, 17.3 Å long along the line, has two straight dislocations of opposite sign, joined by a ribbon of intrinsic stacking fault. Each lies 21 Å from the nearest other, and the cell was strained to cancel its mean stress, except along the line. The two cores are chemically unlike, and can carry opposite charges, which shifts each one's electrostatic potential. One dislocation takes the defect.", "method": "Plane-wave PAW DFT in our DFT code, at 0 K, with no vibrations or spin–orbit coupling. Every run has a cutoff of 330 eV (the middle of its fade, and below the program's default for many elements), with our DFT code's larger frozen core for Sb, and Gaussian smearing of 0.01 eV. r²SCAN relaxed the structures, at its own lattice. The values in HSE06 and a dielectric-dependent r²SCAN hybrid (6.4% exact exchange, which is 1/ε∞ in r²SCAN) are single points on those. Each supercell's energy follows our DFT code's search for lower electronic states, magnetic ones included. The reference is a perfect supercell of 576 atoms with the same length along the line. Forces are under 0.02 eV/Å, at the k-point (¼, ¼, ¼). Charged cells have Kumagai and Oba's correction, with r²SCAN's static permittivity (a mean of 16.8), and the two cells are aligned by the potential at the atoms farthest from the cores. A charge counts only where our own test finds its carriers bound to the defect, and not spread through the cell or along a core. A carrier that only a hybrid's own relaxation would trap is missed.", "search": "At the core the learned potential PET-MAD made 64 relaxations, from unlike sites and from random leaps. At each charge of the main search another learned potential relaxed 44 starts. DFT relaxed 37 structures: the lowest of those and some sites picked for their strain or bonding, and at other charges its own lowest and some with a bond opened, and some from forms that were found for like defects or in other cells. The perfect crystal was searched likewise, with 3 in DFT.", "known_errors": "This kind of calculation missed its small check against measurements. In Si, r²SCAN binds neutral O 44% and neutral B 90% more strongly than measured, and neutral Au 53% more weakly, though measurements average over sites. A weaker check of sites, mostly against images of nitride alloys, passed with 9 of 10: in eight cases in GaN, AlN and diamond (four from one experiment) r²SCAN puts the solute on the observed side of the core, as its size alone would, and in GaN it picks the dislocation that gathers more Al, but not the one that gathers more Mg. Binding energies in other hosts, and the charge levels, are unchecked. In 15 repeats, a cell with 1.8 times the atoms changed r²SCAN's binding by 0.025 eV (3%) on average, and by up to 0.08 eV (20%) for a charged dopant in GaAs. In 5, a longer line changed it by 0.016 eV (1%) on average. In 29 random cases, two searches from different seeds, one twice as wide and neither with exchanges of atoms, gave main values within 0.05 eV in 25. For a vacancy and an interstitial in SiC they differed by 0.6 and 0.7 eV (19 and 66%). In 6 cases the energy at some charge differed by over 0.1 eV, so the other charges and the levels are less sure. On 67 bindings in 14 semiconductors, r²SCAN in VASP differed by 0.024 eV (2%) on average, and at most by 0.18 eV (43%), for Cu in InP. That leaves out five in which VASP ended in another spin state, and those in which it gave no value. In 58 tests of r²SCAN, PBEsol and RPBE on small cells, these settings gave forces within 0.5% of those at 600 eV with the default cores.", "doubts": ["A charged defect's binding here includes the electrostatic potential of a charged line, which depends on the distance to the other core, and in a real crystal on its screening.", "Some of these results are doubtful; see the notes after them."], "charge": {"at_the_core": -1, "in_the_perfect_crystal": 1}, "binding_energy_eV": {"r²SCAN": 0.9, "HSE06": 0.86, "dielectric-dependent r²SCAN hybrid": 0.94}, "agreement": "All find attraction. They span 0.08 eV, or 9% of their mean size.", "by_charge": {"+1": {"r²SCAN at the core": "4 Ga at 2.53–2.62 Å, 0.0 μB, and metastable, as freeing carriers to a band gains 0.30 eV", "r²SCAN in the perfect crystal": "4 Ga at 2.63–2.64 Å, 0.0 μB"}, "0": {"r²SCAN at the core": "4 Ga at 2.55–2.60 Å, 1.0 μB, and metastable, as freeing carriers to a band gains 0.58 eV", "r²SCAN in the perfect crystal": "leaves electrons in a band"}, "−1": {"r²SCAN at the core": "3 Ga at 2.49–2.56 Å, 0.0 μB", "r²SCAN in the perfect crystal": "leaves electrons in a band"}, "−2": {"r²SCAN at the core": "3 Ga at 2.48–2.52 Å, 1.0 μB, but not stable while the clean core is neutral, so the core itself may hold these carriers", "r²SCAN in the perfect crystal": "not calculated"}, "−3": {"r²SCAN at the core": "3 Ga at 2.49–2.55 Å, 0.0 μB, but not stable while the clean core is neutral, so the core itself may hold these carriers", "r²SCAN in the perfect crystal": "not calculated"}}, "charge_levels": {"about": "Transitions between the charges that count, in eV above the perfect crystal's valence edge, so with no shallow, hydrogen-like ones. HSE06 has only the charges that r²SCAN makes stable, or nearly so, in or near its gap, at the core or in the crystal. The core's are given only within the window in which the clean core stays neutral, as judged by the clean array's bands and by opening a bond to trap two carriers. Here it's narrowed by a deeper trap, which separate runs found by relaxing a guest's charged form without the guest.", "r²SCAN": {"crystal's_gap": 0.42, "in_the_perfect_crystal": "none found", "window": [0.07, 0.2], "at_the_core": "none found", "binding_eV_with_the_Fermi_level_at_the_window's_ends": [0.62, 0.88]}, "HSE06": {"crystal's_gap": 0.78, "in_the_perfect_crystal": "none found", "window": [0.1, 0.42], "at_the_core": "none found", "binding_eV_with_the_Fermi_level_at_the_window's_ends": [0.29, 0.93]}}, "by_place": {"about": "r²SCAN's binding at each unlike place that it relaxed, with the charge +1 there and in the perfect crystal. It leaves out 5 where the defect didn't hold that charge or the other dislocation changed, which may be lower.", "columns": ["x from the core's middle (Å)", "y", "the clean site's volume (% over the crystal's)", "nearest atoms", "binding (eV)"], "rows": [[-2.2, -4.4, -5.3, "4 Ga at 2.53–2.62 Å", 0.18], [1.4, -4.4, -4.8, "4 Ga at 2.54–2.61 Å", 0.1], [1.4, -4.4, -4.3, "4 Ga at 2.55–2.69 Å", 0.04], [-9.8, 10.0, 0.2, "4 Ga at 2.63–2.64 Å", -0.01, "between the dislocations"]]}, "structures_in_r²SCAN": {"about": "Of the main states. Atoms are given in Å from the guest, with z along the line, and at the core y normal to {111}. The crystal's nearest neighbours are 2.66 Å apart. A Löwdin charge depends on its basis, and suits only a comparison of the two places.", "clean_core": {"period_ang": 8.67, "in_8.67_ang_of_line": {"rings_of_3_4_5_or_7_atoms": {"5": 4, "7": 8}, "atoms_without_their_four_usual_neighbours": {"Sb bonded to 3 Ga and 1 Sb": 4}}, "shortest_and_longest_bonds_ang": {"Ga–Sb": [2.6, 2.78], "Sb–Sb": [2.91, 2.91]}, "least_and_greatest_bond_angle_deg": [95, 134]}, "at_the_core": {"ang_from_the_core's_middle": 1.0, "side": "the extra half-plane's (compressed)", "clean_site's_Voronoi_volume_percent_over_the_crystal's": 5.1, "clean_site's_neighbours": {"Ga": 3, "Sb": 1}, "electron's_potential_energy_at_the_clean_site_over_the_far_atoms'_eV": -0.54, "nearest_atoms": "3 Ga at 2.49–2.56 Å", "ang_off_its_site": 0.7, "host_atoms_that_moved_over_0.3_bonds": 4, "Lowdin_charge_e": -0.08, "moment_added_to_the_cell_muB": 0.0, "charge_correction_eV": 0.04, "atoms": ["Se 0.00 0.00 0.00", "Ga -1.05 0.98 -2.03", "Ga -0.21 -2.48 -0.04", "Ga -1.07 0.98 2.12", "Sb 2.83 0.11 1.96", "Sb -3.60 0.13 1.98", "Sb 0.96 -3.40 2.14", "Sb -0.36 3.57 2.06", "Sb 1.04 -3.38 -2.20", "Sb -3.56 0.16 -2.28", "Sb 0.13 0.12 -4.23", "Sb -0.46 3.61 -2.17", "Sb -2.67 -3.42 -0.11", "Ga 4.24 0.97 -0.14", "Ga 3.42 -2.45 2.06", "Sb -0.76 -0.04 4.71"]}, "in_the_perfect_crystal": {"nearest_atoms": "4 Ga at 2.63–2.64 Å", "ang_off_its_site": 0.0, "host_atoms_that_moved_over_0.3_bonds": 0, "Lowdin_charge_e": -0.01, "moment_added_to_the_cell_muB": 0.0, "charge_correction_eV": 0.05, "atoms": ["Se 0.00 0.00 0.00", "Ga 2.48 0.88 0.00", "Ga 0.00 -2.63 0.00", "Ga -1.24 0.88 -2.15", "Ga -1.24 0.88 2.16", "Sb -3.74 -0.02 2.14", "Sb -1.23 3.53 2.14", "Sb -1.23 3.53 -2.14", "Sb -3.74 -0.02 -2.14", "Sb 1.26 -3.51 2.17", "Sb -2.51 -3.51 0.00", "Sb 2.48 3.53 0.00", "Sb 3.73 -0.01 2.17", "Sb 1.26 -3.51 -2.17", "Sb 3.73 -0.01 -2.17", "Sb 0.02 -0.01 4.32", "Sb 0.02 -0.01 -4.32"]}}, "notes_on_the_results": {"doubts": ["Atoms over two bonds from the defect moved by up to 1.4 Å, so the core has shifted or been rebuilt, and the value holds for one defect in each 17 Å of line.", "In r²SCAN the clean cell would itself take up charge at that Fermi level, so the neutral line isn't the true reference there.", "Our DFT code warned of gap_may_close in HSE06 and the dielectric-dependent r²SCAN hybrid."]}, "run_times": ["r²SCAN relaxation of the host alone in the dipole's cell, with a search for lower electronic states, in our DFT code (576 atoms): 64 s on one H100.", "a search of a defect's sites and shapes, with the learned potential PET-MAD, 2 runs (576 atoms): 149 to 151 s each on 16 vCPUs (AMD EPYC, Intel Xeon).", "r²SCAN relaxation of the defect in the dipole's cell, with a search for lower electronic states, in our DFT code, 37 runs (576 atoms): 65 to 208 s each on one H100.", "relaxations with a learned potential, and not DFT, 8 runs (576 atoms): 3 to 14 s each on one shared H100.", "r²SCAN relaxation of the host after the guest has left, in the dipole's cell, with a search for lower electronic states, in our DFT code, 6 runs (576 atoms): 79 to 97 s each on one H100.", "HSE06 single point of the defect in the dipole's cell, with a search for lower electronic states, in our DFT code, 4 runs (576 atoms): 154 to 170 s each on one H100.", "HSE06 single point of the host alone in the dipole's cell, with a search for lower electronic states, in our DFT code (576 atoms): 132 s on one H100.", "r²SCAN relaxation of carriers that the clean core traps, in the dipole's cell, with a search for lower electronic states, in our DFT code, 2 runs (576 atoms): 67 to 74 s each on one H100.", "HSE06 single point of carriers that the clean core traps, in the dipole's cell, with a search for lower electronic states, in our DFT code (576 atoms): 142 s on one H100.", "dielectric-dependent r²SCAN hybrid single point of the defect in the dipole's cell, with a search for lower electronic states, in our DFT code (576 atoms): 181 s on one H100.", "dielectric-dependent r²SCAN hybrid single point of the host alone in the dipole's cell, with a search for lower electronic states, in our DFT code (576 atoms): 180 s on one H100.", "r²SCAN relaxation of the host alone in the perfect supercell, with a search for lower electronic states, in our DFT code (576 atoms): 57 s on one H100.", "r²SCAN relaxation of the defect in the perfect supercell, with a search for lower electronic states, in our DFT code, 3 runs (576 atoms): 63 to 152 s each on one H100.", "HSE06 single point of the defect in the perfect supercell, with a search for lower electronic states, in our DFT code (576 atoms): 163 s on one H100.", "HSE06 single point of the host alone in the perfect supercell, with a search for lower electronic states, in our DFT code (576 atoms): 136 s on one H100.", "dielectric-dependent r²SCAN hybrid single point of the defect in the perfect supercell, with a search for lower electronic states, in our DFT code (576 atoms): 188 s on one H100.", "dielectric-dependent r²SCAN hybrid single point of the host alone in the perfect supercell, with a search for lower electronic states, in our DFT code (576 atoms): 161 s on one H100."]}